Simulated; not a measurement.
{"formula": "Ag2IF·H2O", "space_group": "P2_1", "property": "electric field gradients and quadrupole couplings", "method": {"name": "r²SCAN+rVV10", "program": "dft", "known_error": "In our tests on 74 crystals, 83 quadrupole couplings of various elements lay typically 10% from the measured ones, and within 25% four times in five, though small ones can be far off."}, "notes": ["The gradients are for atoms at rest. Vzz is the tensor's principal value of largest size. A coupling is the size of eQVzz/h, for the isotope's tabulated quadrupole moment Q (Stone, IAEA, INDC(NDS)-0833, 2021). A site's number counts its element's sites in the structure's order.", "Spin–orbit coupling is left out, which can move the gradients at and beside I. In our tests it moved some heavy elements' by next to nothing, and Bi's in Bi₂Se₃ by over half.", "Our tests had no ²H. Where water or a CH₃, NH₃ or NH₄ group turns, a measured coupling is an average, and can be far smaller.", "The remaining notes are on the crystal's structure and ground state.", "r²SCAN+rVV10 puts Cu's and Ag's filled d levels too high, so such a compound's gap is typically 1 to 2 eV too narrow, and can close."], "caution": "Some of these results are doubtful; see the notes after them.", "structure": {"cell": {"a": 4.644, "b": 7.849, "c": 6.063, "beta": 97.61}, "sites": [["Ag", "2a", 0.0061, 0, 0.2868], ["Ag", "2a", 0.1017, 0.6342, 0.3007], ["O", "2a", 0.2345, 0.9861, 0.9726], ["H", "2a", 0.2818, 0.8639, 0.9545], ["H", "2a", 0.4196, 1.0525, 0.9953], ["I", "2a", 0.3369, 0.2991, 0.4769], ["F", "2a", 0.3086, 0.6642, -0.0289]], "relaxed_in": "r²SCAN+rVV10", "starting_structure": "a calculated one from the Materials Project"}, "values": {"sites": {"Ag1": {"Vzz_1e21_V_per_m2": -6.99, "asymmetry": 0.28}, "Ag2": {"Vzz_1e21_V_per_m2": 5.58, "asymmetry": 0.51}, "O": {"Vzz_1e21_V_per_m2": -9.16, "asymmetry": 0.99, "isotope": "17O", "quadrupole_coupling_size_MHz": 5.67, "highest_NQR_line_MHz": 1.5}, "H1": {"Vzz_1e21_V_per_m2": 2.9, "asymmetry": 0.1, "isotope": "2H", "quadrupole_coupling_size_MHz": 0.201, "highest_NQR_line_MHz": 0.155}, "H2": {"Vzz_1e21_V_per_m2": 2.7, "asymmetry": 0.11, "isotope": "2H", "quadrupole_coupling_size_MHz": 0.187, "highest_NQR_line_MHz": 0.145}, "I": {"Vzz_1e21_V_per_m2": -24.7, "asymmetry": 0.67, "Vzz_axis": "at 72° to its shortest bond (to Ag)", "isotope": "127I", "quadrupole_coupling_size_MHz": 410, "highest_NQR_line_MHz": 115}, "F": {"Vzz_1e21_V_per_m2": 1.37, "asymmetry": 0.79}}}, "ground_state": {"method": "r²SCAN+rVV10", "program": "dft", "energy_above_hull_meV_per_atom": 0, "magnetic_order": "none"}, "notes_on_the_results": {"notes": ["By Löwdin's projections, I's p orbital along the axis of Vzz holds 1.87 electrons, and the two across it 1.74 each on average. These counts move charge from anions to cations, so they compare only between sites with like neighbours, and to about 0.03 electron. In our tests an imbalance of under 0.2 electron followed the gradient poorly.", "Where the asymmetry is near 1, Vzz's sign and axis say little.", "The remaining notes are on the crystal's structure and ground state.", "The crystal's relaxation moved far from the starting structure.", "The crystal's strongest bonds, judged by their lengths, formed layers before its relaxation, and now form a three-dimensional network."]}, "run_times": {"this_property": ["r²SCAN+rVV10 single point with electric field gradients (14 atoms, 168 k-points): 11 s on 16 vCPUs (AMD EPYC).", "r²SCAN+rVV10 single point (14 atoms, 168 k-points): 17 s on 16 vCPUs (AMD EPYC).", "Together these used 7.5 vCPU-minutes."]}}